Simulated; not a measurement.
{"formula": "Ba3PtZn3", "space_group": "C2/m", "property": "plasma frequency and Fermi velocity", "method": {"name": "r²SCAN", "program": "The DFT code and BoltzTraP2 26.3.1", "known_error": "In our tests on 28 metals, its plasma frequencies missed the measured ones by 13% in the median and were mostly too high, most of all in the magnets Fe and FeSn, at 1.7 and 2.6 times the measured."}, "notes": ["BoltzTraP2 interpolated the bands from 1009 irreducible k-points. The sums over the Fermi surface are at 300 K, without spin–orbit coupling. The plasma frequency is Drude's, unscreened. All electrons are taken to have one mean free path λ, which isn't calculated. Correlations that make electrons heavier are left out."], "values": {"plasma_frequency_eV": 2.36, "rms_fermi_velocity_1e5_m_per_s": 3.32, "resistivity_times_mean_free_path_1e-16_ohm_m2": 31.7, "lowest_plasma_frequency_eV": 2.04, "highest_plasma_frequency_eV": 2.73, "resistivity_times_mean_free_path_along_best_axis_1e-16_ohm_m2": 23.9, "resistivity_times_mean_free_path_along_worst_axis_1e-16_ohm_m2": 39.8}, "structure": {"cell": {"a": 12.038, "b": 4.5, "c": 16.56, "beta": 107.54}, "sites": [["Ba", "4i", 0.0176, 0, 0.3933], ["Ba", "4i", 0.1056, 0, 0.9201], ["Ba", "4i", 0.248, 0, 0.2441], ["Pt", "4i", 0.2786, 0, 0.6141], ["Zn", "4i", 0.306, 0, 0.4619], ["Zn", "4i", 0.4043, 0, 0.9175], ["Zn", "4i", 0.4496, 0, 0.7588]], "relaxed_in": "r²SCAN", "starting_structure": "a calculated one from the Alexandria database"}, "ground_state": {"method": "r²SCAN", "program": "dft", "energy_above_hull_meV_per_atom": 46, "magnetic_order": "none"}, "notes_on_the_results": {"notes": ["The plasma frequency is 2.73 eV along b, 2.24 along c and 2.04 normal to the bc plane, with a root mean square of 2.36. On their own k-mesh, these sums have 0.59 states per eV and atom at the Fermi level.", "The resistivity times λ is 23.9 × 10⁻¹⁶ Ω m² along b, 35.9 along c and 39.8 normal to the bc plane, with a harmonic mean of 31.7."]}, "run_times": {"this_property": ["r²SCAN single point with band energies, 7 runs (14 atoms, 120 k-points): from 15 s (bands at 58 k-points) to 72 s (bands at 1,009 k-points) on 16 vCPUs (AMD EPYC), summing to 4.9 min.", "BoltzTraP2, band interpolation and Boltzmann transport, 4 runs (14 atoms): from 3 s (9 bands, 58 irreducible k-points) to 6 s (10 bands, 1,009 irreducible k-points) on 4 vCPUs (AMD EPYC), summing to 18 s.", "Together these used 80 vCPU-minutes."]}}